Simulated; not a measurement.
{"formula": "Cu3Au2Al2", "space_group": "C2/m", "property": "Bader charges", "method": {"name": "r²SCAN, with Bader's analysis of the density", "program": "our DFT code", "known_error": "In our tests on over 100 crystals, our DFT code's and VASP's mean charges of an element differed by 0.01 e in the median, and by about 0.3 e at most, in perchlorates, where our DFT code's match a calculation with all the electrons."}, "notes": ["Sites are numbered by element in the order of the structure's list, and are given only where an element's atoms differ by 0.05 e or more.", "A Bader charge is not an oxidation state: in a salt it's usually smaller, and in an alloy it also counts how the atoms share the space.", "Our own script averages the atoms' charges, and gives any maximum of the density on a bond between two like atoms of a non-metal or metalloid to those atoms.", "Electrons between the atoms, as in an electride, count as an atom's unless the density has a maximum there.", "The values leave out spin–orbit coupling."], "structure": {"cell": {"a": 8.922, "b": 3.488, "c": 6.37, "beta": 95.68}, "sites": [["Cu", "2a", 0, 0, 0], ["Cu", "4i", 0.3001, 0, 0.8779], ["Au", "4i", 0.4112, 0, 0.2911], ["Al", "4i", 0.1345, 0, 0.3937]], "relaxed_in": "r²SCAN", "starting_structure": "a calculated one from the Alexandria database"}, "values": {"mean_charges_e": {"Cu": -0.05, "Au": -1.67, "Al": 1.74}, "charges_of_unlike_sites_e": {"Cu1": 0.03, "Cu2": -0.08}, "mean_basin_volumes_Å3": {"Cu": 12.5, "Au": 23.4, "Al": 7.2}}, "ground_state": {"method": "r²SCAN", "program": "our DFT code", "energy_above_hull_meV_per_atom": 58, "magnetic_order": "none"}, "run_times": {"this_property": ["Our DFT code, r²SCAN single point with Bader charges (7 atoms, 960 k-points): 11 s on 16 vCPUs (AMD EPYC)."]}}